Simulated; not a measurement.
{"formula": "Ni(UO2)2(PO4)2·12H2O", "space_group": "P-1", "property": "magnetic ground state among collinear orders", "method": {"name": "r²SCAN+U+rVV10 (U = 2.4 eV on Ni)", "program": "dft", "known_error": "On oxides and halides with a U in our tests, it told rightly whether a magnet has a net moment or is an antiferromagnet in 158 of 184, missed measured ordered moments by 0.3 μB on average, and gave an order to 10 of 11 that really have none."}, "notes": ["The moments are spins alone, and a site's is that within a sphere whose radius is about 0.4 of its atom's shortest bond.", "The values with spin–orbit coupling rest on a further run, with no atom moved and the spins started along c. All the others leave it out.", "In our tests on oxides of divalent Mn or Ni, the gap in r²SCAN with a U was mostly too narrow, by up to 1.8 eV.", "With spin–orbit coupling a gap in r²SCAN+U+rVV10 is usually too narrow, so it needn't be nearer the real one than the gap without."], "caution": "Some of these results are doubtful; see the notes after them.", "structure": {"cell": {"a": 6.91, "b": 6.913, "c": 10.953, "alpha": 81.81, "beta": 82.85, "gamma": 88.71}, "sites": [["Ni", "1a", 0, 0, 0], ["U", "2i", 0.2688, 0.7685, 0.4263], ["H", "2i", 0.0806, 0.5327, 0.8055], ["H", "2i", 0.105, 0.0644, 0.7436], ["H", "2i", 0.1037, 0.4311, 0.2671], ["H", "2i", 0.1358, 0.6515, 0.0896], ["H", "2i", 0.1474, 0.275, 0.0952], ["H", "2i", 0.2588, 0.9301, 0.8136], ["H", "2i", 0.2692, 0.8186, 0.0991], ["H", "2i", 0.2566, 0.2727, 0.96], ["H", "2i", 0.3461, 0.3767, 0.7514], ["H", "2i", 0.3844, 0.5565, 0.819], ["H", "2i", 0.4465, 0.1764, 0.274], ["H", "2i", 0.4386, 0.1874, 0.1322], ["P", "2i", 0.2461, 0.2558, 0.5023], ["O", "2i", 0.058, 0.1885, 0.5871], ["O", "2i", 0.0617, 0.4423, 0.1846], ["O", "2i", 0.1464, 0.0182, 0.8244], ["O", "2i", 0.1894, 0.7744, 0.0413], ["O", "2i", 0.2115, 0.187, 0.0382], ["O", "2i", 0.2326, 0.7301, 0.592], ["O", "2i", 0.2111, 0.4446, 0.4149], ["O", "2i", 0.315, 0.0968, 0.4211], ["O", "2i", 0.3093, 0.8141, 0.2598], ["O", "2i", 0.3064, 0.4366, 0.8257], ["O", "2i", 0.4027, 0.2896, 0.5851], ["O", "2i", 0.4774, 0.7859, 0.8071]], "relaxed_in": "r²SCAN+U+rVV10 (U = 2.4 eV on Ni)", "starting_structure": "a measured one from the Crystallography Open Database"}, "values": {"magnetic_order": "ferromagnetic", "kind_of_order_is_decided_in_this_method": false, "net_moment_μB_per_formula_unit": 2.0, "magnetisation_T": 0.045, "site_moments_μB": {"Ni": 1.74}, "with_spin_orbit": {"sizes_of_spin_moments_μB": {"Ni": 1.74}, "net_spin_moment_μB_per_formula_unit": 2.0}, "without_it_on_the_same_k_points": {"sizes_of_spin_moments_μB": {"Ni": 1.74}, "net_spin_moment_μB_per_formula_unit": 2.0}, "list_of_orders": [{"order": "spins opposed in all of the Ni–Ni pairs at 6.91 Å and none at 10.95 Å", "energy_meV_per_magnetic_atom": -0.2}, {"order": "spins opposed in half of the Ni–Ni pairs at 6.91 Å and all at 10.95 Å", "energy_meV_per_magnetic_atom": -0.2}, {"order": "spins opposed in half of the Ni–Ni pairs at 6.91 Å and none at 10.95 Å", "energy_meV_per_magnetic_atom": -0.2}, {"order": "spins opposed in none of the Ni–Ni pairs at 6.91 Å and all at 10.95 Å", "energy_meV_per_magnetic_atom": -0.2}, {"order": "parallel spins", "energy_meV_per_magnetic_atom": 0}]}, "ground_state": {"method": "r²SCAN+U+rVV10", "program": "dft", "energy_above_hull_meV_per_atom": 0}, "notes_on_the_results": {"notes": ["By their coarse meshes of k-points, the list's energies can be several meV off.", "The lowest orders that were compared lie within 1 meV per magnetic atom of each other, so in this method the crystal would order only below about 10 K, if at all, unless other pairs of spins couple more strongly.", "The magnetic order is undecided, since the lowest states are too close to rank with confidence. One of them has opposed spins and no net moment, and the values are for another.", "This is the lowest state found from nine collinear starts. The list's distances and energies, per Ni, are from rougher runs with fewer k-points, on the structure relaxed from parallel spins. With the full k-points, and relaxed only where that promised a gain, the best other state lies within 0.1 meV per Ni of it. The list leaves out further states, from −0.1 up."]}}